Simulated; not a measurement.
{"formula": "C12H6O4S2", "space_group": "P2_1/c", "property": "relaxed structure and formation energy", "method": {"name": "r²SCAN+rVV10", "program": "dft", "known_error": "On molecular and organic crystals with hydrogen in our tests, none with a Hubbard U, it put 14 formation energies 0.1 eV per atom below their measured enthalpies, and made volumes 5% too small, on average. Its competing phases and elements may have used any of our builds. Put on one zero, their energies agreed within 0.13 meV per atom in nine of ten, but about one magnetic run in fifty ended in another state."}, "notes": ["A learned potential took the relaxation's first steps, and DFT finished it. No distortion of lower symmetry was looked for, except any that an order of spins or orbitals brings, so the crystal may be unstable against one.", "The hull is built from a list of measured and predicted phases of these elements, in the same method. Most of those were relaxed by a learned potential and then loosely by DFT, which in a few left the potential's cell as it was.", "The formation energy leaves out zero-point energy, which matters with so much hydrogen.", "The cohesive energy is relative to free atoms, and not to free molecules.", "An organic compound can lie far above the hull and still keep, since its bonds change only over high barriers.", "The groups are judged by their atoms' distances, and leave out bonds to metals.", "A label such as C1 counts that element's sites, in the structure's order.", "The formation energy is relative to graphite, H₂ molecules, O₂ molecules and orthorhombic S₈.", "Our list of phases has no other structure of this formula, so none was compared.", "In a crystal of molecules, the gap in r²SCAN+rVV10 was typically 35 to 45% narrower than by G₀W₀ in our tests."], "values": {"formation_energy_eV_per_atom": -0.076, "energy_above_hull_meV_per_atom": 411, "cohesive_energy_eV_per_atom": 5.25, "band_gap_eV": 2.34, "gap_is_direct": false, "least_direct_gap_eV": 2.37, "density_g_per_cm3": 1.82, "volume_Å3_per_atom": 10.57, "magnetic_order": "none", "covalent_groups_of_non_metals_per_formula_unit": {"C12H6O4S2": 1}, "dimensions_of_bonding": 0, "is_polar": false, "nearest_neighbours_Å": {"C–H": 1.08, "C–C": 1.33, "C–O": 1.37, "C–S": 1.72}, "neighbours": {"C1": "2 C at 1.38 and 1.43 Å (128° apart) and 1 S at 1.74 Å", "C2": "1 H at 1.08 Å, 1 C at 1.36 Å and 1 S at 1.72 Å (C–C–S 111°)", "C3 and C4": "2 C at 1.36 to 1.41 Å and 1 O at 1.37 Å", "C5 and C6": "1 H at 1.08 Å, 1 C at 1.33 Å and 1 O at 1.38 Å (C–C–O 124°)", "H1, H2 and H3": "1 C at 1.08 Å", "O1 and O2": "2 C at 1.37 to 1.38 Å (113° apart)", "S": "2 C at 1.72 and 1.74 Å (93° apart)"}, "lowest_mixture_of_other_formulas": [{"formula": "C", "share_of_atoms": 0.479}, {"formula": "H2O", "space_group": "R-3", "share_of_atoms": 0.375, "formation_energy_eV_per_atom": -1.067, "structure_is_from": "the Materials Project"}, {"formula": "S", "share_of_atoms": 0.083}, {"formula": "CO2", "space_group": "Pa-3", "share_of_atoms": 0.062, "formation_energy_eV_per_atom": -1.384, "structure_is_from": "the Materials Project"}], "energy_above_that_mixture_meV_per_atom": 411}, "measured": ["The calculation began from the structure of COD 7100695 (doi:10.1039/b513923f).", "Measured: volume 11.24 Å³/atom (293 K, diffraction)."], "structure": {"cell": {"a": 6.951, "b": 4.792, "c": 16.267, "beta": 110.62}, "sites": [["C", "4e", 0.0083, 0.087, 0.0369], ["C", "4e", 0.0399, 0.67, 0.835], ["C", "4e", 0.1266, 0.0765, 0.6476], ["C", "4e", 0.1547, 0.2137, 0.5757], ["C", "4e", 0.4125, 0.6887, 0.1626], ["C", "4e", 0.4394, 0.5579, 0.0954], ["H", "4e", 0.097, 0.6012, 0.7847], ["H", "4e", 0.4371, 0.1079, 0.4276], ["H", "4e", 0.5127, 0.646, 0.6982], ["O", "4e", 0.2555, 0.6313, 0.1939], ["O", "4e", 0.3127, 0.1514, 0.5472], ["S", "4e", 0.1652, 0.5731, 0.4076]], "relaxed_in": "r²SCAN+rVV10", "before_relaxation": {"source": "a measured one from the Crystallography Open Database", "space_group": "P2_1/c", "cell": {"a": 7, "b": 4.889, "c": 16.742, "beta": 109.74}, "sites": [["C", "4e", 0.009, 0.0826, 0.0369], ["C", "4e", 0.0359, 0.6986, 0.836], ["C", "4e", 0.126, 0.1019, 0.6469], ["C", "4e", 0.1522, 0.2262, 0.5755], ["C", "4e", 0.4083, 0.6617, 0.161], ["C", "4e", 0.4322, 0.5465, 0.0948], ["H", "4e", 0.083, 0.65, 0.791], ["H", "4e", 0.469, 0.083, 0.428], ["H", "4e", 0.494, 0.695, 0.691], ["O", "4e", 0.2554, 0.5978, 0.1939], ["O", "4e", 0.3086, 0.1569, 0.5467], ["S", "4e", 0.1609, 0.557, 0.4078]]}}, "notes_on_the_results": {"notes": ["Its volume ends 6% smaller than in the measured structure from which it began. The calculation leaves out thermal and zero-point expansion.", "The strongest bonds, judged by their lengths, form separate C₁₂H₆O₄S₂ groups, and the shortest contact between those is H–O at 2.34 Å. Between atoms other than H it is C–O at 3.29 Å.", "The relaxed crystal is itself among the listed phases, and the Materials Project or the COD lists a sample in its space group.", "No moments survive from a start with parallel spins.", "The band gap is indirect, from a point near k = (0.23, 0.25, −0.48) to Γ. The least direct gap lies at Γ. Here k is in the reciprocal axes of the conventional cell."]}, "run_times": {"relaxation_and_ground_state": ["The learned potential PET-MAD, first guess at the structure, which DFT may not use (48 atoms): 29 s on 4 vCPUs (Intel Xeon).", "r²SCAN+rVV10 single point (48 atoms, 18 k-points, spin-polarised): 10 s on 16 vCPUs (AMD EPYC).", "r²SCAN+rVV10 relaxation, 2 runs (48 atoms): 18 s (80 k-points, 2 steps) and 27 s (18 k-points, 12 steps) on 16 vCPUs.", "r²SCAN+rVV10 single point with band energies, 2 runs (48 atoms, 24 k-points): 12 s (bands at 38 k-points) and 13 s (bands at 56 k-points) on 16 vCPUs (AMD EPYC).", "Together these used 23 vCPU-minutes."]}}